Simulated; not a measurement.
{"case": "Sn in place of Ge or Si at the interface of Ge on Si₀.₂₅Ge₀.₇₅(001)", "method": "The results below are calculated by density functional theory, and not measured. Each follows the name of its functional. The learned potential PET-MAD relaxed 184 starting structures. From its lowest, r²SCAN in our DFT code (PAW, 500 eV, Gaussian smearing of 0.1 eV) relaxed 11 to 0.02 eV/Å on a shifted 3×3 k-mesh, and gave the listed sites' values on 5×5. The cell keeps the clean superlattice's size. HSE06, also in our DFT code, ran on the whole cell at r²SCAN's structures. Its value is its difference from r²SCAN on 2×2, added to r²SCAN's. Taking that on 2×2 with another shift instead moves the energies and shifts that are given by up to 0.01 eV. Band edges are the bulk crystal's in the same functional, placed in the cell by the potential at its atoms. For the lower density, only each region's lowest site, and any undistorted rival of a distorted one, were relaxed again by r²SCAN in a wider cell, with spin where they had it and values on 3×3. The meshes leave a change of under about 0.03 eV between the densities unresolved. A site has spin only where a moment is given. Nothing has spin–orbit coupling.", "check_against_measurements": "Eight partition energies, of B, P and As between Si or Ge and SiGe and of Be and Zn at junctions on GaAs and InP, were compared with values worked out from measured concentrations, after scaling to the measured alloy where that differed. r²SCAN had the preferred side right in all eight and missed them by 0.05 eV (root mean square), and HSE06 by 0.07 eV, against 0.12 eV for guessing no preference. Arsenic was tested only against Ge, and the values on Si are means over two ordered alloys, of which that with 25% Ge gave P no preference. No measurement tested the segregation energies to the interface itself, the shifts, the offsets, any interstitial, any other dopant or host, or any other sort of junction.", "numerical_checks": "In 13 cases at such junctions, r²SCAN single points in VASP came within 0.02 eV of our DFT code's for one segregation energy each and any shift, and a finer k-mesh moved those by up to 0.02 eV. A longer search found no lower site for that energy. In eight more, with Li, Na, Cu, Br, Tl, Pb, Sc and Cd, r²SCAN in VASP came within 0.03 eV.", "limits": "This is one ordered interface at 0 K, with one dopant atom in each cell. It has no steps, dislocations, vacancies, clusters or second phases, which can dominate a real sample, and nothing tests whether so much of the dopant would dissolve.", "interface": "Calculated figures here are r²SCAN's, unless another method is named. The cell is a coherent (001) superlattice of 28 Å of Si₀.₂₅Ge₀.₇₅ and 29 Å of Ge, in the diamond structure, at r²SCAN's lattice constant of Si₀.₂₅Ge₀.₇₅ (a = 5.610 Å). The Ge is compressed by 1.2% in the plane. The Si₀.₂₅Ge₀.₇₅ is an ordered stand-in for the random alloy, in which every atom has one Si and three Ge neighbours. Its planes come in pairs, alternately of pure Ge and half Si, and it ends at both faces in one plane of pure Ge. The atoms and the period were relaxed in r²SCAN from the ideal lattice's sites. No intermixed or stepped interface was tried, and there are no dislocations.", "definitions": "The segregation energy is that of the cell with Sn on the lowest site found at the interface, less that with it on the lowest found in one side's interior, both in place of Ge or Si. It is negative where the dopant prefers the interface, which reaches from about 3.7 Å under the boundary to 2.9 Å over it. The boundary is the height at which Si₀.₂₅Ge₀.₇₅, below, meets Ge. The energies in sites count from that lowest site at the interface. Every cell is neutral and has one dopant, so in an interior too the dopants form a sheet. Its carriers can pass to the other side, 1 to 2 nm away, so that reference isn't a bulk crystal's at a set Fermi level. The shift is the rise that the dopant gives to the bands of Ge against those of Si₀.₂₅Ge₀.₇₅, from the electrostatic potential at each side's deep atoms, followed along its slope to the boundary. Only one of the cell's two interfaces is doped. An offset is the edge of Ge less that of Si₀.₂₅Ge₀.₇₅. Sn was also tried as an interstitial, with DFT only where the potential put that near the lowest. Sites that replace different atoms are compared at the chemical potentials that the crystals SiGe₃ and Ge set.", "warnings": ["The alloy is one ordered arrangement. In r²SCAN two such alloys on Si departed from a steady trend with Ge by about 0.1 eV in the conduction offset and 0.06 eV in donors' energies, so smaller values needn't have a random alloy's sign."], "dopant_density_in_1e14_per_cm2": 1.59, "segregation_energy_eV": {"from the interior of Si₀.₂₅Ge₀.₇₅": {"r2SCAN": -0.02, "HSE06": -0.01}, "from the interior of Ge": {"r2SCAN": -0.01, "HSE06": -0.01}}, "band_offset_shift_eV": {"r2SCAN": 0.0, "HSE06": 0.0}, "lowest_site_at_the_interface": {"relaxed_in": "r2SCAN", "place": "the second atomic layer of Ge", "sort": "in place of Ge", "height_over_the_boundary_A": 2.1, "neighbours": "4 Ge at 2.57 Å", "replaces_atom": 85}, "partition_energy_eV": {"inside Ge less inside Si₀.₂₅Ge₀.₇₅": {"r2SCAN": -0.01, "HSE06": 0.0}}, "band_offsets_eV": {"r2SCAN": {"clean": {"valence": 0.2, "conduction": 0.07}, "doped": {"valence": 0.2, "conduction": 0.07}}, "HSE06": {"clean": {"valence": 0.21, "conduction": 0.06}, "doped": {"valence": 0.21, "conduction": 0.06}}}, "at_a_lower_density_in_r2SCAN": {"dopant_density_in_1e14_per_cm2": 0.79, "segregation_energy_eV": {"from the interior of Si₀.₂₅Ge₀.₇₅": 0.0, "from the interior of Ge": -0.01}, "band_offset_shift_eV": 0.0, "neighbours_at_the_interface": "4 Ge at 2.58 Å"}, "sites": [{"relaxed_in": "r2SCAN", "place": "the interior of Si₀.₂₅Ge₀.₇₅", "sort": "in place of Ge", "height_over_the_boundary_A": -16.1, "neighbours": "1 Si at 2.54 Å and 3 Ge at 2.57 Å", "replaces_atom": 33, "counts_as_the_interface": false, "energy_eV": {"r2SCAN": 0.02}}, {"relaxed_in": "r2SCAN", "place": "the interior of Si₀.₂₅Ge₀.₇₅", "sort": "in place of Si", "height_over_the_boundary_A": -14.7, "neighbours": "1 Si at 2.54 Å and 3 Ge at 2.57 Å", "replaces_atom": 37, "counts_as_the_interface": false, "energy_eV": {"r2SCAN": 0.02, "HSE06": 0.01}}, {"relaxed_in": "r2SCAN", "place": "the sixth atomic layer of Si₀.₂₅Ge₀.₇₅", "sort": "in place of Si", "height_over_the_boundary_A": -7.7, "neighbours": "1 Si at 2.54 Å and 3 Ge at 2.57 Å", "replaces_atom": 57, "counts_as_the_interface": false, "energy_eV": {"r2SCAN": 0.02}}, {"relaxed_in": "r2SCAN", "place": "the third atomic layer of Si₀.₂₅Ge₀.₇₅", "sort": "in place of Ge", "height_over_the_boundary_A": -3.5, "neighbours": "1 Si at 2.54 Å and 3 Ge at 2.57 Å", "replaces_atom": 71, "counts_as_the_interface": true, "energy_eV": {"r2SCAN": 0.01}, "band_offset_shift_eV": {"r2SCAN": 0.0}}, {"relaxed_in": "r2SCAN", "place": "the second atomic layer of Si₀.₂₅Ge₀.₇₅", "sort": "in place of Ge", "height_over_the_boundary_A": -2.1, "neighbours": "1 Si at 2.54 Å and 3 Ge at 2.57 Å", "replaces_atom": 75, "counts_as_the_interface": true, "energy_eV": {"r2SCAN": 0.01}, "band_offset_shift_eV": {"r2SCAN": 0.0}}, {"relaxed_in": "r2SCAN", "place": "the first atomic layer of Si₀.₂₅Ge₀.₇₅", "sort": "in place of Ge", "height_over_the_boundary_A": -0.7, "neighbours": "1 Si at 2.54 Å and 3 Ge at 2.57 Å", "replaces_atom": 77, "counts_as_the_interface": true, "energy_eV": {"r2SCAN": 0.03}, "band_offset_shift_eV": {"r2SCAN": 0.0}}, {"relaxed_in": "r2SCAN", "place": "the first atomic layer of Ge", "sort": "in place of Ge", "height_over_the_boundary_A": 0.7, "neighbours": "4 Ge at 2.57 Å", "replaces_atom": 81, "counts_as_the_interface": true, "energy_eV": {"r2SCAN": 0.01, "HSE06": 0.01}, "band_offset_shift_eV": {"r2SCAN": 0.0, "HSE06": 0.0}}, {"relaxed_in": "r2SCAN", "place": "the second atomic layer of Ge", "sort": "in place of Ge", "height_over_the_boundary_A": 2.1, "neighbours": "4 Ge at 2.57 Å", "replaces_atom": 85, "counts_as_the_interface": true, "energy_eV": {"r2SCAN": 0.0, "HSE06": 0.0}, "band_offset_shift_eV": {"r2SCAN": 0.0, "HSE06": 0.0}}, {"relaxed_in": "r2SCAN", "place": "the interior of Ge", "sort": "in place of Ge", "height_over_the_boundary_A": 13.6, "neighbours": "4 Ge at 2.57 Å", "replaces_atom": 117, "counts_as_the_interface": false, "energy_eV": {"r2SCAN": 0.01, "HSE06": 0.01}}], "change_in_an_electrons_potential_energy": {"about": "In r²SCAN, with the dopant on that lowest site: the median over the other atoms in slices of 4 Å, against the deep atoms of Si₀.₂₅Ge₀.₇₅.", "height_over_the_boundary_A": [-26, -22, -18, -14, -11, -6, -2, 2, 6, 10, 14, 18, 22, 26], "eV": [0.0, 0.0, 0.0, 0.0, 0.0, 0.0, -0.01, 0.0, -0.01, 0.0, 0.0, 0.0, 0.0, 0.0]}, "structures": {"about": "Cartesian positions in Å, both relaxed in r²SCAN. The doped one has the lowest site at the interface, and began from PET-MAD's relaxed structure. Atoms count from 1.", "cell": [[7.9337, 0.0, 0.0], [0.0, 7.9337, 0.0], [0.0, 0.0, 56.6369]], "boundary_z": 28.04, "clean": ["Ge 3.970 2.015 0.713", "Ge 0.004 5.982 0.713", "Ge 3.971 5.920 0.713", "Ge 0.004 1.953 0.713", "Si 0.030 0.001 2.122", "Si 3.997 3.967 2.122", "Ge 3.938 0.001 2.108", "Ge -0.028 3.967 2.108", "Si 1.968 0.000 3.495", "Si 5.935 3.967 3.495", "Ge 5.970 0.001 3.479", "Ge 2.004 3.967 3.479", "Ge 1.986 1.965 4.889", "Ge 5.952 5.932 4.889", "Ge 1.985 5.969 4.889", "Ge 5.952 2.003 4.889", "Ge 3.969 2.007 6.322", "Ge 0.002 5.974 6.322", "Ge 3.969 5.927 6.322", "Ge 0.002 1.960 6.322", "Si 0.023 0.000 7.724", "Si 3.990 3.967 7.724", "Ge 3.944 0.000 7.723", "Ge -0.023 3.967 7.723", "Si 1.964 0.000 9.097", "Si 5.931 3.967 9.097", "Ge 5.973 0.000 9.094", "Ge 2.006 3.967 9.094", "Ge 1.984 1.962 10.497", "Ge 5.951 5.929 10.497", "Ge 1.984 5.972 10.497", "Ge 5.950 2.005 10.497", "Ge 3.967 2.005 11.931", "Ge 0.001 5.972 11.931", "Ge 3.967 5.928 11.930", "Ge 0.000 1.961 11.930", "Si 0.020 0.000 13.332", "Si 3.988 3.967 13.331", "Ge 3.945 0.000 13.333", "Ge -0.022 3.967 13.333", "Si 1.962 0.000 14.704", "Si 5.929 3.967 14.705", "Ge 5.972 -0.001 14.704", "Ge 2.006 3.966 14.704", "Ge 1.983 1.961 16.106", "Ge 5.949 5.928 16.106", "Ge 1.982 5.972 16.105", "Ge 5.949 2.005 16.106", "Ge 3.966 2.004 17.539", "Ge -0.001 5.971 17.539", "Ge 3.966 5.928 17.539", "Ge -0.001 1.961 17.539", "Si 0.019 0.000 18.939", "Si 3.986 3.966 18.939", "Ge 3.944 -0.001 18.942", "Ge -0.023 3.966 18.942", "Si 1.960 -0.001 20.312", "Si 5.927 3.966 20.312", "Ge 5.972 -0.001 20.313", "Ge 2.005 3.966 20.313", "Ge 1.981 1.960 21.714", "Ge 5.948 5.926 21.714", "Ge 1.981 5.973 21.714", "Ge 5.948 2.006 21.714", "Ge 3.964 2.002 23.147", "Ge -0.003 5.969 23.147", "Ge 3.964 5.931 23.147", "Ge -0.003 1.964 23.147", "Si 0.015 0.000 24.541", "Si 3.982 3.966 24.541", "Ge 3.946 -0.001 24.557", "Ge -0.021 3.966 24.557", "Si 1.952 -0.001 25.914", "Si 5.919 3.966 25.914", "Ge 5.978 -0.001 25.928", "Ge 2.011 3.966 25.929", "Ge 1.978 1.952 27.324", "Ge 5.945 5.919 27.324", "Ge 1.978 5.980 27.323", "Ge 5.945 2.013 27.323", "Ge 3.962 1.975 28.755", "Ge -0.005 5.942 28.755", "Ge 3.962 5.959 28.755", "Ge -0.005 1.992 28.755", "Ge -0.013 0.000 30.176", "Ge 3.954 3.967 30.176", "Ge 3.972 0.000 30.192", "Ge 0.005 3.967 30.192", "Ge 1.976 0.000 31.605", "Ge 5.943 3.967 31.606", "Ge 5.951 0.000 31.622", "Ge 1.984 3.967 31.621", "Ge 1.980 1.980 33.043", "Ge 5.947 5.946 33.044", "Ge 1.980 5.954 33.043", "Ge 5.947 1.987 33.043", "Ge 3.964 1.982 34.473", "Ge -0.003 5.949 34.473", "Ge 3.964 5.952 34.473", "Ge -0.003 1.985 34.473", "Ge -0.004 0.001 35.902", "Ge 3.963 3.967 35.901", "Ge 3.966 0.000 35.904", "Ge -0.001 3.967 35.904", "Ge 1.981 0.000 37.332", "Ge 5.948 3.967 37.331", "Ge 5.949 0.000 37.334", "Ge 1.982 3.967 37.334", "Ge 1.982 1.983 38.762", "Ge 5.948 5.950 38.762", "Ge 1.981 5.951 38.762", "Ge 5.948 1.984 38.762", "Ge 3.965 1.984 40.192", "Ge -0.002 5.950 40.192", "Ge 3.965 5.951 40.192", "Ge -0.002 1.984 40.192", "Ge -0.001 0.000 41.621", "Ge 3.966 3.967 41.622", "Ge 3.966 0.000 41.622", "Ge -0.001 3.967 41.622", "Ge 1.983 0.001 43.051", "Ge 5.950 3.967 43.052", "Ge 5.950 0.001 43.051", "Ge 1.983 3.968 43.051", "Ge 1.983 1.985 44.481", "Ge 5.950 5.951 44.481", "Ge 1.983 5.951 44.481", "Ge 5.950 1.984 44.481", "Ge 3.966 1.984 45.911", "Ge 0.000 5.951 45.911", "Ge 3.966 5.950 45.911", "Ge 0.000 1.983 45.911", "Ge 0.001 0.000 47.342", "Ge 3.968 3.967 47.342", "Ge 3.966 0.001 47.340", "Ge 0.000 3.967 47.340", "Ge 1.985 0.001 48.772", "Ge 5.952 3.968 48.772", "Ge 5.949 0.001 48.769", "Ge 1.983 3.968 48.769", "Ge 1.984 1.986 50.200", "Ge 5.951 5.953 50.200", "Ge 1.985 5.950 50.200", "Ge 5.951 1.983 50.200", "Ge 3.968 1.988 51.630", "Ge 0.001 5.955 51.630", "Ge 3.968 5.947 51.630", "Ge 0.001 1.980 51.630", "Ge 0.006 0.001 53.068", "Ge 3.972 3.967 53.068", "Ge 3.965 0.000 53.051", "Ge -0.002 3.968 53.052", "Ge 1.995 0.001 54.497", "Ge 5.961 3.967 54.498", "Ge 5.944 0.001 54.481", "Ge 1.976 3.968 54.481", "Ge 1.987 1.993 55.918", "Ge 5.954 5.960 55.918", "Ge 1.987 5.942 55.918", "Ge 5.954 1.975 55.918"], "doped": ["Ge 3.992 2.021 0.707", "Ge 0.025 5.988 0.707", "Ge 3.992 5.927 0.707", "Ge 0.025 1.960 0.707", "Si 0.052 0.007 2.114", "Si 4.019 3.974 2.114", "Ge 3.960 0.007 2.100", "Ge -0.007 3.974 2.100", "Si 1.990 0.007 3.485", "Si 5.957 3.974 3.485", "Ge 5.992 0.007 3.469", "Ge 2.025 3.974 3.469", "Ge 2.007 1.972 4.876", "Ge 5.974 5.939 4.876", "Ge 2.007 5.976 4.876", "Ge 5.974 2.009 4.876", "Ge 3.990 2.013 6.307", "Ge 0.024 5.980 6.307", "Ge 3.990 5.934 6.307", "Ge 0.023 1.967 6.307", "Si 0.045 0.007 7.706", "Si 4.011 3.974 7.707", "Ge 3.966 0.007 7.705", "Ge 0.000 3.974 7.705", "Si 1.986 0.007 9.076", "Si 5.953 3.974 9.077", "Ge 5.995 0.007 9.073", "Ge 2.027 3.974 9.074", "Ge 2.005 1.969 10.474", "Ge 5.973 5.936 10.474", "Ge 2.005 5.979 10.473", "Ge 5.973 2.012 10.474", "Ge 3.989 2.011 11.903", "Ge 0.022 5.979 11.904", "Ge 3.989 5.935 11.903", "Ge 0.022 1.967 11.905", "Si 0.042 0.006 13.303", "Si 4.009 3.973 13.300", "Ge 3.967 0.006 13.303", "Ge -0.001 3.973 13.303", "Si 1.985 0.006 14.672", "Si 5.950 3.973 14.671", "Ge 5.993 0.006 14.672", "Ge 2.028 3.973 14.670", "Ge 2.005 1.968 16.070", "Ge 5.970 5.933 16.070", "Ge 2.005 5.977 16.070", "Ge 5.970 2.012 16.070", "Ge 3.988 2.010 17.502", "Ge 0.021 5.975 17.498", "Ge 3.987 5.933 17.502", "Ge 0.021 1.969 17.497", "Si 0.041 0.005 18.890", "Si 4.007 3.971 18.902", "Ge 3.965 0.005 18.902", "Ge -0.001 3.972 18.901", "Si 1.977 0.005 20.264", "Si 5.951 3.971 20.270", "Ge 5.999 0.005 20.263", "Ge 2.025 3.971 20.273", "Ge 1.998 1.961 21.667", "Ge 5.974 5.936 21.665", "Ge 1.998 5.982 21.666", "Ge 5.974 2.007 21.666", "Ge 3.987 2.000 23.088", "Ge 0.018 5.975 23.105", "Ge 3.987 5.947 23.086", "Ge 0.018 1.967 23.106", "Si 0.036 0.004 24.503", "Si 4.005 3.974 24.454", "Ge 3.968 0.006 24.510", "Ge 0.000 3.971 24.513", "Si 1.976 0.004 25.874", "Si 5.917 3.973 25.842", "Ge 5.996 0.005 25.890", "Ge 2.058 3.973 25.852", "Ge 2.018 1.976 27.263", "Ge 5.944 5.907 27.266", "Ge 2.017 5.968 27.266", "Ge 5.945 2.036 27.264", "Ge 3.982 1.983 28.733", "Ge 0.015 5.861 28.649", "Ge 3.982 5.965 28.735", "Ge 0.016 2.082 28.648", "Sn 0.011 0.005 30.161", "Ge 3.976 3.973 30.159", "Ge 3.997 0.007 30.186", "Ge 0.027 3.971 30.164", "Ge 2.087 0.010 31.681", "Ge 5.964 3.977 31.593", "Ge 5.887 0.009 31.700", "Ge 2.007 3.976 31.608", "Ge 2.020 2.010 33.070", "Ge 5.947 5.934 33.072", "Ge 2.020 5.943 33.068", "Ge 5.948 2.019 33.071", "Ge 3.984 2.019 34.517", "Ge 0.018 5.957 34.479", "Ge 3.983 5.934 34.519", "Ge 0.018 1.999 34.479", "Ge 0.017 0.011 35.908", "Ge 3.986 3.976 35.963", "Ge 3.986 0.011 35.916", "Ge 0.023 3.977 35.918", "Ge 2.000 0.011 37.343", "Ge 5.982 3.978 37.362", "Ge 5.971 0.011 37.345", "Ge 1.994 3.977 37.366", "Ge 1.998 1.989 38.782", "Ge 5.974 5.965 38.781", "Ge 1.998 5.967 38.781", "Ge 5.974 1.990 38.781", "Ge 3.987 1.992 40.205", "Ge 0.019 5.966 40.213", "Ge 3.987 5.963 40.204", "Ge 0.019 1.988 40.214", "Ge 0.020 0.010 41.645", "Ge 3.986 3.977 41.632", "Ge 3.987 0.010 41.635", "Ge 0.019 3.977 41.635", "Ge 2.006 0.010 43.067", "Ge 5.969 3.977 43.062", "Ge 5.968 0.009 43.067", "Ge 2.004 3.977 43.062", "Ge 2.005 1.994 44.492", "Ge 5.970 5.959 44.492", "Ge 2.005 5.959 44.492", "Ge 5.970 1.994 44.492", "Ge 3.988 1.994 45.921", "Ge 0.021 5.959 45.919", "Ge 3.988 5.957 45.921", "Ge 0.021 1.992 45.919", "Ge 0.022 0.009 47.348", "Ge 3.989 3.976 47.351", "Ge 3.988 0.009 47.346", "Ge 0.021 3.976 47.346", "Ge 2.007 0.008 48.777", "Ge 5.974 3.975 48.778", "Ge 5.971 0.008 48.774", "Ge 2.003 3.975 48.775", "Ge 2.006 1.993 50.204", "Ge 5.973 5.960 50.204", "Ge 2.006 5.957 50.204", "Ge 5.973 1.990 50.204", "Ge 3.990 1.995 51.632", "Ge 0.023 5.962 51.632", "Ge 3.990 5.954 51.632", "Ge 0.023 1.987 51.632", "Ge 0.027 0.008 53.069", "Ge 3.994 3.975 53.068", "Ge 3.986 0.008 53.051", "Ge 0.019 3.975 53.051", "Ge 2.016 0.007 54.496", "Ge 5.983 3.974 54.496", "Ge 5.965 0.007 54.480", "Ge 1.998 3.974 54.479", "Ge 2.008 2.000 55.915", "Ge 5.975 5.967 55.915", "Ge 2.008 5.949 55.915", "Ge 5.975 1.982 55.915"]}, "run_times": ["r²SCAN relaxation in our DFT code, 12 runs (160 atoms): 164 to 376 s each on 16 vCPUs (AMD EPYC).", "search of the dopant's sites with the learned potential PET-MAD (160 atoms): 326 s on 16 vCPUs (AMD EPYC).", "r²SCAN single point in our DFT code, 22 runs (2 to 160 atoms): 6 to 252 s each on 16 vCPUs (AMD EPYC).", "HSE06 single point in our DFT code, 10 runs (160 atoms): 138 to 264 s each on 32 vCPUs (AMD EPYC).", "HSE06 single point in our DFT code, 2 runs (2 to 8 atoms): 11 to 18 s each on 16 vCPUs (AMD EPYC).", "r²SCAN relaxation in our DFT code, 4 runs (320 atoms): 189 to 425 s each on 32 vCPUs (AMD EPYC).", "r²SCAN single point in our DFT code, 4 runs (320 atoms): 176 to 265 s each on 32 vCPUs (AMD EPYC).", "r²SCAN band edges of a bulk crystal in our DFT code, 4 runs (2 to 8 atoms): 4 to 10 s each on 16 vCPUs (AMD EPYC).", "HSE06 band edges of a bulk crystal in our DFT code, 2 runs (2 to 8 atoms): 7 to 23 s each on 16 vCPUs (AMD EPYC)."]}